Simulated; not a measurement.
{"formula": "Ag2CdZn3Ga2S8", "space_group": "P1", "property": "point defect", "of": {"defect": "Co on Zn's site", "site": ["Zn", "1a", 0.9888, 0.4995, 0.7581]}, "method": {"name": "DD-RSH-CAM supercell at one k-point, with the atoms held where r²SCAN left them after a search in PBEsol, and corrected for its size", "program": "VASP 6.6.1, with our DFT code for the band gap and the permittivities, and pydefect 0.10.1 for the correction", "known_error": "Only four levels of V to Ni in semiconductors were checked, which were 0.5 eV from measured ones on average and up to 1.2."}, "notes": ["VASP then ran DD-RSH-CAM on four of the defect's structures and on the perfect cell, with the atoms held. Those are the states that were stable in r²SCAN or might become so, and the hybrid hasn't tested any other charge. The valence-band top is the perfect cell's highest level, moved by r²SCAN's step from its k-point to the true top, and the gap of 3.3 eV is DD-RSH-CAM's by our DFT code. DD-RSH-CAM's share of exact exchange falls from 100% at short range to 17% at long range, which is the inverse of the crystal's electronic permittivity, and is half way between at 0.4 Å.", "Where Co has a partly filled d or f shell, its levels are less sure, since its structures and spins are r²SCAN's, and a hybrid too can misplace such a shell.", "Only the nearest neighbours are listed, so longer bonds may be left out.", "The remaining notes are on the crystal's structure and ground state.", "r²SCAN puts Cu's and Ag's filled d levels too high, so such a compound's gap is typically 0.6 to 1.1 eV too narrow, and can close."], "structure": {"cell": {"a": 6.421, "b": 6.683, "c": 7.917, "alpha": 90.15, "beta": 90.03, "gamma": 89.86}, "sites": [["Ag", "1a", 0, 0, 0], ["Ag", "1a", 0.4882, 0.3203, 0.515], ["Cd", "1a", 0.9903, 0.4999, 0.2605], ["Zn", "1a", 0.4889, 0.8412, 0.2557], ["Zn", "1a", 0.4868, 0.833, 0.7584], ["Zn", "1a", 0.9888, 0.4995, 0.7581], ["Ga", "1a", 0.4896, 0.3445, 1.0032], ["Ga", "1a", 0.985, 0.9879, 0.5137], ["S", "1a", 0.3424, 0.9647, 0.5087], ["S", "1a", 0.3532, 0.5067, 0.775], ["S", "1a", 0.3851, 0.5047, 0.2431], ["S", "1a", 0.3915, 0.0129, 0.0058], ["S", "1a", 0.8438, 0.3524, 0.9934], ["S", "1a", 0.8523, 0.8547, 0.2726], ["S", "1a", 0.8528, 0.823, 0.7412], ["S", "1a", 0.8839, 0.3138, 0.5241]], "relaxed_in": "r²SCAN", "starting_structure": "a calculated one from the Materials Project"}, "values": {"host_band_gap_eV": 3.29, "stable_charges": [0], "transition_levels": []}, "ground_state": {"method": "r²SCAN", "program": "our DFT code", "energy_above_hull_meV_per_atom": 8, "magnetic_order": "none"}, "notes_on_the_results": {"notes": ["Charges from +3 to −3 were calculated, in a supercell of 64 atoms whose images lie 12.2 Å apart. There, at one mean-value k-point, away from Γ, VASP relaxed 37 defect structures with PBEsol, and then, with r²SCAN, the best at each charge that the defect held. A relaxation stops, often at its first step in the second functional, once it is predicted to gain under 4 meV more in the first or 8 meV in the second, and that gain is counted. One that runs out of steps may have up to 50 meV left. The size correction (after Kumagai and Oba) uses a static permittivity of 8.6 to 9.0 by axis. Of three sites it is on the one that is lowest at a charge of +1, by 0.20 and 0.30 eV in PBEsol. Its other charges were started only there, and on another site its levels may differ.", "The defect is neutral at every Fermi level, with no level found in the gap. No positive state was found to be stable in the gap. No negative state was found to be stable in the gap.", "Counting from the valence-band top, the study from r²SCAN's energies, in HSE06's gap of 2.7 eV, has (+1/0) at 0.30 eV; (0/−1) at 2.47 eV. That puts (+1/0) 2.37 eV and (0/−1) 0.19 eV below HSE06's conduction-band bottom.", "At a charge of 0, with three unpaired electrons and 97% of the atoms' spin on one Co, it has 4 S at 2.27 to 2.33 Å, where Zn had 4 S at 2.31 to 2.34 Å.", "In DD-RSH-CAM some of the charge is in a band at a charge of +1, so that state is left out."]}, "run_times": {"this_property": ["Our DFT code, r²SCAN DFPT permittivity and Born charges with their ground state (16 atoms, 48 k-points, further k-points of its own for the field's response): 2.2 min on 16 vCPUs (AMD EPYC).", "Our DFT code, RPA@r²SCAN dielectric matrix at one q-point with its ground state (16 atoms, 2 k-points, 1,417 empty bands, 150 eV screening cutoff): 36 s on 16 vCPUs (AMD EPYC).", "Our DFT code, DD-RSH-CAM single point (16 atoms, 36 k-points): 5.8 min on 16 vCPUs (AMD EPYC).", "Our DFT code, DD-RSH-CAM's screened stand-in single point with band energies (16 atoms, 36 k-points, bands at 1 k-point): 8.6 min on 16 vCPUs (AMD EPYC).", "Our DFT code, r²SCAN single point (16 atoms, 36 k-points): 23 s on 4 vCPUs (AMD EPYC).", "Our DFT code, HSE06 single point with band energies (16 atoms, 36 k-points, bands at 1 k-point): 5.1 min on 16 vCPUs (AMD EPYC).", "Our DFT code, r²SCAN single point with band energies (16 atoms, 60 k-points, bands at 4 k-points): 17 s on 16 vCPUs (AMD EPYC).", "Our DFT code, r²SCAN DFPT Γ-point phonons, permittivity and Born charges with their ground state (16 atoms, 48 k-points, further k-points of its own for the field's response): 3.4 min on 16 vCPUs (AMD EPYC).", "pydefect, finite-size charge corrections, 45 runs: 2 to 4 s each on 4 vCPUs, summing to 98 s.", "Its runs, timed or not, include those on the perfect crystal, and the semilocal search for the defect's structures."]}}